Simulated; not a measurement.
{"formula": "KNaGdNbO5", "space_group": "P4/nmm", "property": "refractive index and optical absorption", "method": {"name": "r²SCAN by independent particles, moved to HSE06's gap, without excitons, local fields, phonons or spin–orbit coupling", "program": "dft", "known_error": "We have no test on magnets, and in our tests on 54 other crystals with direct gaps over 1.2 eV, it missed the refractive index measured below the gap by 3% on average."}, "notes": ["In a magnet one shift for all transitions is crude, and those within an ion's own shell, which colour many such crystals, are missing. r²SCAN misplaces the f levels of Gd, so the transitions from or to them are unreliable.", "The onsets share the error of HSE06's gap. In our tests on 35 oxides of early transition metals to which it gave over 4 eV, HSE06's gap was always wider than the measured one, mostly an edge of absorption, by 1.0 eV on average.", "The remaining notes are on the crystal's structure and ground state.", "In a wide-gap oxide of Ti, V, Nb, Ta, Mo or W, the gap in r²SCAN is typically 0 to 15% below the measured edge of absorption, by our tests.", "r²SCAN can choose the wrong magnetic order, or give one to a crystal that really has none."], "caution": "The crystal's structure or ground state is in some doubt; see the notes after the results.", "values": {"refractive_index_at_long_wavelengths": 1.88, "electronic_permittivity": 3.52, "refractive_index_at_589_nm": 1.91, "refractive_index_at_589_nm_by_polarisation": {"across c": 1.91, "along c": 1.9}, "birefringence_at_long_wavelengths": 0.014, "birefringence_at_589_nm": 0.017, "abbe_number": 39, "onset_of_direct_absorption_at_1_per_μm_eV": 5.75, "onset_above_band_gap_eV": 1.02, "onset_of_direct_absorption_at_10_per_μm_eV": 5.9, "direct_absorption_at_589_nm_per_μm": 0, "efficiency_of_an_ideal_solar_cell_0.5_μm_thick_by_direct_absorption_percent": 0.0}, "structure": {"origin_choice": 2, "cell": {"a": 5.659, "c": 8.219}, "sites": [["K", "2a", 0.75, 0.25, 0], ["Na", "2c", 0.25, 0.25, 0.2415], ["Gd", "2b", 0.75, 0.25, 0.5], ["Nb", "2c", 0.25, 0.25, 0.74], ["O", "2c", 0.25, 0.25, 0.9643], ["O", "8j", 0.0179, 0.0179, 0.6675]], "relaxed_in": "r²SCAN", "starting_structure": "a calculated one from the Materials Project"}, "ground_state": {"method": "r²SCAN", "program": "dft", "energy_above_hull_meV_per_atom": 0, "magnetic_order": "ferromagnetic", "kind_of_order_is_decided_in_this_method": false}, "notes_on_the_results": {"notes": ["Every transition is moved up by 1.13 eV, which makes the least direct gap 4.73 eV, as in HSE06. That is also its band gap.", "The transition across r²SCAN's least direct gap, at Z, is forbidden or nearly so: its Kane energy 2|p|²/m is under 0.01 eV. The first transition at that point whose mean Kane energy is 1 eV or more lies 1.31 eV higher.", "Direct absorption that is under 1 per μm, but can still matter in a thick piece, begins at the least direct gap of 4.73 eV.", "Some polarisation reaches 1 per μm at 5.70 eV, and at 6.10 eV all of them do, a spread of 0.40 eV. By axis, it is first reached at 5.70 eV across c and 6.10 eV along c.", "Up to 12 eV, the mean ε₂, smoothed, has peaks of 2.7 at 6.2 eV, 3.9 at 7.3 eV and 5.3 at 9.1 eV.", "The remaining notes are on the crystal's structure and ground state.", "The magnetic order is undecided, since the lowest states are too close to rank with confidence.", "The gap depends on the order: in r²SCAN and on the same k-points, another state, with opposed spins and no net moment, has a gap that is 0.31 eV wider."]}, "run_times": {"this_property": ["HSE06 single point (18 atoms, 32 k-points, spin-polarised): 30 s on 16 vCPUs (AMD EPYC).", "r²SCAN single point with independent-particle optics (18 atoms, 150 k-points, 90 empty bands, spin-polarised): 16 min on 4 vCPUs (AMD EPYC).", "r²SCAN single point with independent-particle optics (18 atoms, 150 k-points, 1 k-point for the optics, 66 empty bands, spin-polarised): 33 s on 16 vCPUs (AMD EPYC).", "Together these used 82 vCPU-minutes."]}}